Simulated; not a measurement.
{"series": "Mo in the voids of amorphous equal alloys of Ru", "what_changes": "the other metal", "about": "These values are gathered from the members' own records, and the series may have further members that aren't given here. A pair of members is compared in the methods that have both. The methods disagree on it if two put it in opposite orders, each by more than any stated margin, and it's otherwise too close to tell if one is within that margin. Signs are counted likewise. A percentage is null where the mean size is within the margin. Agreement between methods doesn't show that they're right.", "quantities": [{"quantity": "the mean solution energy of an extra atom that was put into a void, against its element, in eV", "methods_and_checks": ["Plane-wave PAW DFT, on paths that a learned potential proposed, in cells of 100 to 120 atoms that learned potentials quenched. The other methods are single points on them, and PBEsol's and RPBE's are scaled to their own volumes. This missed its check. In 16 scored cases in glasses of metals alone, the main method's mean barrier was on average 48% from the measured activation energy of diffusion (Hahn et al., 1987; Dörner and Mehrer, 1991; Sharma et al., 1994; Faupel et al., 2003; Rigoni et al., 2024), and too low in all, where our mark was 20%. So these single hops' barriers and rates shouldn't be taken for those of long-range diffusion. Changes between guests in one glass were off by a mean of 0.18 eV, or 65% of their measured size, and 8 of the 8 over 0.3 eV had the right sign. Ag's mean barrier in CuZr was 32% over a doubtful measurement that we had set aside beforehand. No solution energy was checked. Sites differ, so in nitrides and carbides a case's mean solution energy has a standard error of about 0.24 eV (34% of its typical size), and its mean barrier one of 0.23 eV (18%). In other hosts those are 0.16 eV (26%) and 0.18 eV (16%)."], "members": [{"member": "amorphous Ru₅₀Ti₅₀", "note": "5 of 6 places gave a value. In 1 of 6 places it took a host atom's site. Its record has doubts on 1 of 6 places.", "PBEsol": 0.75, "RPBE": 0.82}, {"member": "amorphous Ru₅₀Zr₅₀", "note": "In 1 of 6 places it took a host atom's site. Its record has doubts on 1 of 6 places.", "r²SCAN": 0.87, "PBEsol": 0.7, "RPBE": 0.76}, {"member": "amorphous Ru₅₀Ta₅₀", "note": "In 2 of 6 places it took a host atom's site. Its record has doubts on 1 of 6 places.", "r²SCAN": 0.59, "PBEsol": 0.47, "RPBE": 0.51}]}, {"quantity": "the mean barrier of the lowest single hop that was found from where it came to rest, in eV", "methods_and_checks": ["Plane-wave PAW DFT, on paths that a learned potential proposed, in cells of 100 to 120 atoms that learned potentials quenched. The other methods are single points on them, and PBEsol's and RPBE's are scaled to their own volumes. This missed its check. In 16 scored cases in glasses of metals alone, the main method's mean barrier was on average 48% from the measured activation energy of diffusion (Hahn et al., 1987; Dörner and Mehrer, 1991; Sharma et al., 1994; Faupel et al., 2003; Rigoni et al., 2024), and too low in all, where our mark was 20%. So these single hops' barriers and rates shouldn't be taken for those of long-range diffusion. Changes between guests in one glass were off by a mean of 0.18 eV, or 65% of their measured size, and 8 of the 8 over 0.3 eV had the right sign. Ag's mean barrier in CuZr was 32% over a doubtful measurement that we had set aside beforehand. No solution energy was checked. Sites differ, so in nitrides and carbides a case's mean solution energy has a standard error of about 0.24 eV (34% of its typical size), and its mean barrier one of 0.23 eV (18%). In other hosts those are 0.16 eV (26%) and 0.18 eV (16%)."], "members": [{"member": "amorphous Ru₅₀Ti₅₀", "note": "5 of 6 places gave a value. In 1 of 6 places it took a host atom's site. Its record has doubts on 1 of 6 places.", "r²SCAN": 1.01, "PBEsol": 1.08, "RPBE": 0.97}, {"member": "amorphous Ru₅₀Zr₅₀", "note": "In 1 of 6 places it took a host atom's site. Its record has doubts on 1 of 6 places.", "r²SCAN": 1.04, "PBEsol": 1.09, "RPBE": 0.99}, {"member": "amorphous Ru₅₀Ta₅₀", "note": "In 2 of 6 places it took a host atom's site. Its record has doubts on 1 of 6 places.", "r²SCAN": 1.48, "PBEsol": 1.51, "RPBE": 1.37}], "agreement": {"margin": 0.05, "all methods": {"on_each_member's_sign": {"agree": 3, "disagree": 0}, "on_each_pair's_order": {"agree": 2, "disagree": 0, "too_close_to_tell": 1}}, "PBEsol against r²SCAN": {"on_each_member's_sign": {"agree": 3, "disagree": 0}, "on_each_pair's_order": {"agree": 2, "disagree": 0, "too_close_to_tell": 1}, "mean_difference": 0.05, "mean_absolute_difference_as_percent_of_the_mean_size": 4.2, "mean_absolute_difference_in_changes_between_members_as_percent_of_their_mean_size": 8.5}, "RPBE against r²SCAN": {"on_each_member's_sign": {"agree": 3, "disagree": 0}, "on_each_pair's_order": {"agree": 2, "disagree": 0, "too_close_to_tell": 1}, "mean_difference": -0.0667, "mean_absolute_difference_as_percent_of_the_mean_size": 5.7, "mean_absolute_difference_in_changes_between_members_as_percent_of_their_mean_size": 14.9}}}, {"quantity": "the mean energy at that hop's top, against the guest's element, in eV", "methods_and_checks": ["Plane-wave PAW DFT, on paths that a learned potential proposed, in cells of 100 to 120 atoms that learned potentials quenched. The other methods are single points on them, and PBEsol's and RPBE's are scaled to their own volumes. This missed its check. In 16 scored cases in glasses of metals alone, the main method's mean barrier was on average 48% from the measured activation energy of diffusion (Hahn et al., 1987; Dörner and Mehrer, 1991; Sharma et al., 1994; Faupel et al., 2003; Rigoni et al., 2024), and too low in all, where our mark was 20%. So these single hops' barriers and rates shouldn't be taken for those of long-range diffusion. Changes between guests in one glass were off by a mean of 0.18 eV, or 65% of their measured size, and 8 of the 8 over 0.3 eV had the right sign. Ag's mean barrier in CuZr was 32% over a doubtful measurement that we had set aside beforehand. No solution energy was checked. Sites differ, so in nitrides and carbides a case's mean solution energy has a standard error of about 0.24 eV (34% of its typical size), and its mean barrier one of 0.23 eV (18%). In other hosts those are 0.16 eV (26%) and 0.18 eV (16%)."], "members": [{"member": "amorphous Ru₅₀Ti₅₀", "note": "5 of 6 places gave a value. In 1 of 6 places it took a host atom's site. Its record has doubts on 1 of 6 places.", "r²SCAN": 1.94, "PBEsol": 1.83, "RPBE": 1.79}, {"member": "amorphous Ru₅₀Zr₅₀", "note": "In 1 of 6 places it took a host atom's site. Its record has doubts on 1 of 6 places.", "r²SCAN": 1.91, "PBEsol": 1.79, "RPBE": 1.75}, {"member": "amorphous Ru₅₀Ta₅₀", "note": "In 2 of 6 places it took a host atom's site. Its record has doubts on 1 of 6 places.", "r²SCAN": 2.06, "PBEsol": 1.97, "RPBE": 1.88}], "agreement": {"margin": 0.05, "all methods": {"on_each_member's_sign": {"agree": 3, "disagree": 0}, "on_each_pair's_order": {"agree": 2, "disagree": 0, "too_close_to_tell": 1}}, "PBEsol against r²SCAN": {"on_each_member's_sign": {"agree": 3, "disagree": 0}, "on_each_pair's_order": {"agree": 2, "disagree": 0, "too_close_to_tell": 1}, "mean_difference": -0.107, "mean_absolute_difference_as_percent_of_the_mean_size": 5.4, "mean_absolute_difference_in_changes_between_members_as_percent_of_their_mean_size": 20.0}, "RPBE against r²SCAN": {"on_each_member's_sign": {"agree": 3, "disagree": 0}, "on_each_pair's_order": {"agree": 2, "disagree": 0, "too_close_to_tell": 1}, "mean_difference": -0.163, "mean_absolute_difference_as_percent_of_the_mean_size": 8.3, "mean_absolute_difference_in_changes_between_members_as_percent_of_their_mean_size": 20.0}}}]}